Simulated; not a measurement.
{"formula": "FeOCl", "space_group": "Pmmn", "property": "relaxed structure and ground state", "method": {"name": "PBE0", "program": "dft", "in_general": "The crystal is relaxed with density functional theory in a plane-wave PAW code, using PBE0, a hybrid functional with a quarter of exact exchange, with spin. DFT starts from a learned potential's guess (PET-MAD or PET-OMat) where that lies near the starting structure, and from the starting structure too where the guess goes far. A few collinear magnetic orders are tried wherever a moment survives, and the relaxation keeps the starting symmetry unless such an order lowers it. All this is at 0 K, for perfectly ordered crystals, without zero-point energy, spin–orbit coupling, a Hubbard U or long-range dispersion forces. Here r²SCAN relaxes each crystal first and searches its magnetic orders. PBE0 then relaxes it again on a coarser k-mesh, and its energy is corrected to the usual mesh by the change that r²SCAN shows between the two. In HSE06, where we tested it, that leaves an error of about 2 meV per atom in an insulator, and up to 20 in a metal. Where both functionals give a crystal no moments and a gap of over 0.15 eV, and r²SCAN shows that the coarser mesh displaces its structure, that is corrected in the same way."}, "values": {"volume_Å3_per_atom": 18.44, "density_g_per_cm3": 3.22, "formation_energy_eV_per_atom": -1.489, "band_gap_eV": 4.04, "least_direct_gap_eV": 4.13, "magnetic_order": "antiferromagnetic", "net_spin_moment_μB_per_formula_unit": 0.0, "largest_atomic_spin_moment_μB": 3.94}, "structure": {"origin_choice": 2, "cell": {"a": 3.311, "b": 3.774, "c": 8.852}, "sites": [["Fe", "2a", 0.25, 0.25, 0.1018], ["O", "2b", 0.25, 0.75, 0.0413], ["Cl", "2b", 0.25, 0.75, 0.7056]], "relaxed_in": "PBE0", "starting_structure": "a measured one from the Crystallography Open Database", "before_relaxation": {"space_group": "Pmmn", "origin_choice": 2, "cell": {"a": 3.302, "b": 3.78, "c": 7.917}, "sites": [["Fe", "2a", 0.25, 0.25, 0.1157], ["O", "2b", 0.25, 0.75, 0.0483], ["Cl", "2b", 0.25, 0.75, 0.67]]}}, "measured": ["Measured at an unlisted temperature: a = 3.302 Å, b = 3.780 Å and c = 7.917 Å (Lind, Acta Crystallographica B 26, 1058, 1970; COD 2106381). The relaxed volume is 11.9% larger. In the measured cell, the relaxed fractional coordinates put every atom within 0.29 Å of its measured place."], "notes_on_the_results": {"notes": ["Relaxed FeOCl: space group Pmmn, 6 atoms in the primitive cell, 18.44 Å³ per atom, 3.22 g/cm³", "Neighbours: Fe has 4 O (2 at 1.96 and 2 at 2.08 Å) and 2 Cl at 2.38 Å [FeO₄Cl₂ octahedron, angles 80 to 105°]. O has 4 Fe (2 at 1.96 and 2 at 2.08 Å). Cl has 2 Fe at 2.38 Å (88° apart). The shortest Fe–Fe distance is 3.09 Å.", "The strongest bonds, judged by their lengths, form layers, and the shortest contact between those is Cl–Cl at 4.42 Å.", "Formation energy: −1.489 eV per atom, from ferromagnetic bcc Fe (space group Im-3m), O₂ molecules and Cl₂ molecules.", "Magnetism: antiferromagnetic, with no net moment. Spins are opposed in half of the Fe–Fe pairs at 3.09 Å and in all at 3.31 Å. The spins form alternating (110) layers, 2.5 Å apart. The pairs that O bridges at over 140° are Fe–O–Fe at 3.77 Å (148°), all opposed. The moments within atomic spheres, whose radii are about 0.4 of each atom's shortest bond and so grow with it, are Fe ±3.94 μB. r²SCAN searched the magnetic orders from nine collinear starts, and its best with opposed spins was then relaxed in PBE0, as were parallel spins. In PBE0 it lies 89 meV per Fe below them, give or take 12 on these k-meshes. So that difference isn't given as the energy between orders. In r²SCAN itself, the best order with opposed spins lies 176 meV per Fe below parallel spins.", "This order strains the crystal by up to 0.4%, which is averaged out in the structure above.", "r²SCAN had relaxed the crystal to 16.88 Å³ per atom.", "Band gap (PBE0): 4.04 eV, indirect. The least direct gap is 4.13 eV. That is in the zone of the magnetic cell, which is twice as large as the crystal's primitive cell and folds its bands. On this structure r²SCAN's gap is 1.38 eV, and its least direct gap is 1.49 eV."]}, "run_times": {"this_calculation": ["r²SCAN single point, 17 runs: from 3 s (6 atoms, 120 k-points, light settings) to 66 s (12 atoms, 72 k-points, spin-polarised, light settings) on 4 vCPUs, summing to 6.2 min.", "r²SCAN single point, 2 runs (spin-polarised): 11 s (12 atoms, 180 k-points) and 19 s (24 atoms, 32 k-points, light settings) on 16 vCPUs.", "r²SCAN relaxation (6 atoms, 180 k-points, spin-polarised, 11 steps): 83 s on 4 vCPUs (Intel Xeon).", "r²SCAN relaxation, 5 runs (spin-polarised): from 19 s (12 atoms, 192 k-points, 2 steps) to 1.9 min (12 atoms, 40 k-points, 14 steps) on 16 vCPUs (Intel Xeon), summing to 4.5 min.", "PBE0 single point, 4 runs (spin-polarised): from 45 s (6 atoms, 64 k-points) to 1.8 min (12 atoms, 32 k-points) on 16 vCPUs (AMD EPYC), summing to 5.5 min.", "PBEsol+U single point, 2 runs (spin-polarised): 3 s (12 atoms, 12 k-points) and 3 s (6 atoms, 30 k-points) on 4 vCPUs (Intel Xeon).", "PBE0 relaxation, 4 runs (spin-polarised): from 2.3 min (6 atoms, 64 k-points, 2 steps) to 16 min (12 atoms, 32 k-points, 12 steps) on 16 vCPUs, summing to 32 min.", "r²SCAN single point with band energies, 3 runs (12 atoms, 180 k-points, spin-polarised): from 8 s (bands at 10 k-points) to 17 s (bands at 108 k-points) on 16 vCPUs (AMD EPYC), summing to 34 s.", "PBE0 single point with band energies (12 atoms, 32 k-points, bands at 3 k-points, spin-polarised): 91 s on 16 vCPUs (AMD EPYC).", "Together these used 12 vCPU-hours."]}}